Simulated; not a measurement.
{"pair": "K–Ag", "atomic_numbers": [19, 47], "series": ["Short-range repulsion between K and another atom", "Short-range repulsion between Ag and another atom"], "about": "The energy of two neutral atoms as they're pushed together, over that of the separate atoms in the same method. It sets how an ion scatters and slows in plasma etching, sputtering and implantation. Each value is that of the lowest electronic state found with the nuclei at rest. A real collision can be too fast to stay in that state, and can eject electrons, and in a solid the neighbours change the last few eV.", "method": "All-electron calculations in PySCF, spin-unrestricted, with scalar relativity (spin-free X2C), Gaussian nuclei, density fitting and no spin–orbit coupling. The basis is Dyall's uncontracted all-electron triple-zeta one, to which we added even-tempered diffuse functions, and d and f functions in its gaps. It has no counterpoise correction. Of the functionals, r²SCAN is the main one, and only ωB97M-V has a term for dispersion.", "search": "At each distance r²SCAN searched the spins and the numbers of filled σ, π, δ and φ orbitals, in the like double-zeta basis, with real orbitals and the symmetry C2v. It moved one electron at a time, tried the neighbouring distances' configurations and orbitals, and tried opposite spins on the two atoms. The other methods ranked up to twelve of its configurations within 2 eV of its lowest, in that basis. Its own lowest few and each of theirs were then run in the triple-zeta basis, where each method gives its lowest. They all start from r²SCAN's orbitals, so they can miss a state that it puts higher or lacks, as where Hartree–Fock would part the two spins further, or slide into another of the same symmetry. No solution's stability was tested, so one may be a saddle point, and too high. For each free atom, up to eight within 2 eV were run in every method. A d-block atom was also run from every high-spin filling of its s and d orbitals, and of their hybrids. Under about 100 eV, Hartree–Fock then made a like search of its own for the pair, and gives the lower of its two results. MP2 and CCSD(T) weren't run on that search's states.", "correlated_methods": "CCSD(T) is unrestricted MP2 in the triple-zeta basis, plus the difference between CCSD(T) and MP2 in the double-zeta one, without its highest empty orbitals. For the pair it's the lowest over the configurations that are lowest in r²SCAN, ωB97M-V or MP2. A run with an amplitude over 0.6 has broken down, and isn't counted, for the pair or for an atom. CCSD(T) also needs the same Hartree–Fock determinant in both bases. So under 100 eV it isn't given where a jump in the difference between their MP2 correlation energies suggests otherwise, as at about 0.2% of points. MP2 and CCSD(T) correlate the outer 28 of the 66 electrons, and are given only at distances where a gap still lies between those and the rest. In MP2 tests of four heavy pairs that freeze shallow shells, that raised the repulsion by up to 4% at 20 to 110 eV, and by up to 16% at a few eV.", "formulas": "ZBL, Kr–C and Molière aren't calculations of this pair. They're the general screened Coulomb formulas that simulators of sputtering and implantation use, with the last two on Firsov's screening length, as in SDTrimSP's manual (Mutzke et al., report IPP 2019-02).", "numerical_checks": "A sample of 89 pairs was searched again, about twice as widely. Atoms with open d shells are the hardest to search, and there is one such atom in 39 of those pairs, and two in 14. Of the sample's 1845 distances, the second search was over 0.05 eV lower at 5 (at worst by 0.08 eV, for Mg–La at 2.2 Å, or 4% of its energy of 2.11 eV), and the first at 4 (at worst by 0.12 eV, for Br–Zr at 2 Å, or 7.1% of its energy of -1.67 eV). At 24 test geometries of 12 pairs, a much finer grid, exact integrals on the same density, and dropping fewer nearly dependent functions each moved r²SCAN's repulsion by at most 0.004 eV, and at most 0.7%.", "lab_check": "This sort of pair hasn't been checked against measurements, which we have only for pairs of noble gases. Pairs of noble gases missed our check against 26 curves of 14 pairs, which were fitted to the scattering of fast beams between 1954 and 1974, and mostly come from one review (Leonas, Sov. Phys. Usp. 15, 266 (1973)). At the middles of those curves, from 0.4 to 78 eV, r²SCAN's closest approach is off by a mean 5.4% (the mark was 5%, the signed mean is +3.7% and the worst 13%), CCSD(T)'s by 5.4% and the ZBL formula's by 9.7%. In its changes between pairs, of a mean 0.61 Å, r²SCAN is off by 21% (the mark was a third), with the right sign in 219 of the 222 over 0.1 Å.", "free_atoms_in_r²SCAN": {"K": {"spin": 1, "highest_filled_level_eV": -2.59}, "Ag": {"spin": 1, "highest_filled_level_eV": -4.94}}, "energies_eV": [{"distance_Å": 0.25, "r²SCAN": 9337.4, "LDA": 9315.2, "PBE0": 9333.3, "ωB97M-V": 9338.4, "Hartree–Fock": 9350.4, "ZBL": 9394.5, "Kr–C": 9214.4, "Molière": 9216.1}, {"distance_Å": 0.3, "r²SCAN": 6235.0, "LDA": 6214.9, "PBE0": 6232.0, "ωB97M-V": 6236.3, "Hartree–Fock": 6250.9, "MP2": 6244.5, "CCSD(T)": 6245.5, "ZBL": 6096.3, "Kr–C": 6018.3, "Molière": 6231.8}, {"distance_Å": 0.35, "r²SCAN": 4232.8, "LDA": 4217.7, "PBE0": 4230.8, "ωB97M-V": 4234.1, "Hartree–Fock": 4243.8, "MP2": 4238.7, "CCSD(T)": 4239.7, "ZBL": 4129.0, "Kr–C": 4093.2, "Molière": 4409.9}, {"distance_Å": 0.4, "r²SCAN": 2957.8, "LDA": 2945.2, "PBE0": 2956.3, "ωB97M-V": 2958.8, "Hartree–Fock": 2967.0, "MP2": 2961.5, "CCSD(T)": 2962.5, "ZBL": 2891.6, "Kr–C": 2871.3, "Molière": 3222.4}, {"distance_Å": 0.45, "r²SCAN": 2137.4, "LDA": 2126.4, "PBE0": 2136.5, "ωB97M-V": 2138.7, "Hartree–Fock": 2146.6, "MP2": 2140.8, "CCSD(T)": 2141.8, "ZBL": 2080.2, "Kr–C": 2064.8, "Molière": 2409.6}, {"distance_Å": 0.5, "r²SCAN": 1585.2, "LDA": 1575.6, "PBE0": 1584.4, "ωB97M-V": 1586.5, "Hartree–Fock": 1592.9, "MP2": 1588.6, "CCSD(T)": 1589.2, "ZBL": 1529.8, "Kr–C": 1515.6, "Molière": 1833.0}, {"distance_Å": 0.6, "r²SCAN": 925.8, "LDA": 918.3, "PBE0": 925.2, "ωB97M-V": 926.9, "Hartree–Fock": 932.2, "MP2": 928.1, "CCSD(T)": 928.8, "ZBL": 871.3, "Kr–C": 858.3, "Molière": 1099.6}, {"distance_Å": 0.7, "r²SCAN": 543.1, "LDA": 536.9, "PBE0": 542.5, "ωB97M-V": 543.6, "Hartree–Fock": 548.7, "MP2": 543.8, "CCSD(T)": 544.7, "ZBL": 522.8, "Kr–C": 511.8, "Molière": 681.8}, {"distance_Å": 0.8, "r²SCAN": 320.2, "LDA": 315.6, "PBE0": 319.9, "ωB97M-V": 320.7, "Hartree–Fock": 324.8, "MP2": 320.5, "CCSD(T)": 321.3, "ZBL": 326.1, "Kr–C": 317.3, "Molière": 432.4}, {"distance_Å": 0.9, "r²SCAN": 196.0, "LDA": 192.4, "PBE0": 195.9, "ωB97M-V": 196.5, "Hartree–Fock": 200.2, "MP2": 196.1, "CCSD(T)": 196.9, "ZBL": 209.6, "Kr–C": 202.6, "Molière": 278.7}, {"distance_Å": 1.0, "r²SCAN": 124.6, "LDA": 121.7, "PBE0": 124.8, "ωB97M-V": 125.3, "Hartree–Fock": 128.8, "MP2": 124.7, "CCSD(T)": 125.6, "ZBL": 138.1, "Kr–C": 132.3, "Molière": 182.0}, {"distance_Å": 1.1, "r²SCAN": 81.48, "LDA": 78.96, "PBE0": 81.68, "ωB97M-V": 82.11, "Hartree–Fock": 85.64, "MP2": 81.53, "CCSD(T)": 82.36, "ZBL": 92.89, "Kr–C": 87.92, "Molière": 120.0}, {"distance_Å": 1.2, "r²SCAN": 53.95, "LDA": 51.73, "PBE0": 54.2, "ωB97M-V": 54.59, "Hartree–Fock": 58.03, "MP2": 53.98, "CCSD(T)": 54.78, "ZBL": 63.64, "Kr–C": 59.2, "Molière": 79.82}, {"distance_Å": 1.3, "r²SCAN": 35.8, "LDA": 33.82, "PBE0": 36.09, "ωB97M-V": 36.43, "Hartree–Fock": 39.72, "MP2": 35.81, "CCSD(T)": 36.56, "ZBL": 44.33, "Kr–C": 40.28, "Molière": 53.46}, {"distance_Å": 1.4, "r²SCAN": 23.68, "LDA": 21.91, "PBE0": 24.0, "ωB97M-V": 24.29, "Hartree–Fock": 27.38, "MP2": 23.67, "CCSD(T)": 24.36, "ZBL": 31.36, "Kr–C": 27.64, "Molière": 36.02}, {"distance_Å": 1.5, "r²SCAN": 15.57, "LDA": 14.0, "PBE0": 15.92, "ωB97M-V": 16.15, "Hartree–Fock": 19.0, "MP2": 15.58, "CCSD(T)": 16.17, "ZBL": 22.49, "Kr–C": 19.09, "Molière": 24.39}, {"distance_Å": 1.6, "r²SCAN": 10.16, "LDA": 8.759, "PBE0": 10.52, "ωB97M-V": 10.7, "Hartree–Fock": 13.29, "MP2": 10.19, "CCSD(T)": 10.66, "ZBL": 16.34, "Kr–C": 13.26, "Molière": 16.59}, {"distance_Å": 1.8, "r²SCAN": 4.084, "LDA": 2.965, "PBE0": 4.433, "ωB97M-V": 4.525, "Hartree–Fock": 6.677, "MP2": 4.149, "CCSD(T)": 4.423, "ZBL": 8.929, "Kr–C": 6.486, "Molière": 7.763}, {"distance_Å": 2.0, "r²SCAN": 1.23, "LDA": 0.315, "PBE0": 1.543, "ωB97M-V": 1.563, "Hartree–Fock": 3.419, "MP2": 1.277, "CCSD(T)": 1.432, "ZBL": 5.073, "Kr–C": 3.217, "Molière": 3.678}, {"distance_Å": 2.2, "r²SCAN": -0.21, "LDA": -0.974, "PBE0": 0.062, "ωB97M-V": 0.026, "Hartree–Fock": 1.702, "MP2": -0.206, "CCSD(T)": -0.109, "ZBL": 2.975, "Kr–C": 1.613, "Molière": 1.76}, {"distance_Å": 2.4, "r²SCAN": -0.97, "LDA": -1.619, "PBE0": -0.734, "ωB97M-V": -0.81, "Hartree–Fock": 0.74, "MP2": -0.999, "CCSD(T)": -0.935, "ZBL": 1.789, "Kr–C": 0.815, "Molière": 0.849}], "closest_approach": {"about": "The turning point of a head-on collision with that energy in the centre-of-mass frame, by interpolating each method's energies.", "values": [{"energy_eV": 1, "distance_Å": {"r²SCAN": 2.024, "LDA": 1.932, "PBE0": 2.059, "ωB97M-V": 2.06, "Hartree–Fock": 2.332, "MP2": 2.029, "CCSD(T)": 2.044, "ZBL": 2.639, "Kr–C": 2.34, "Molière": 2.355}, "formulas'_errors_in_%_of_r²SCAN's_distance": {"ZBL": 30.4, "Kr–C": 15.6, "Molière": 16.3}, "of_the_methods_but_Hartree–Fock": {"spread_in_%_of_r²SCAN's_distance": 6.3, "against_ZBL": "all stop the atoms closer together"}}, {"energy_eV": 3, "distance_Å": {"r²SCAN": 1.86, "LDA": 1.798, "PBE0": 1.882, "ωB97M-V": 1.886, "Hartree–Fock": 2.039, "MP2": 1.864, "CCSD(T)": 1.878, "ZBL": 2.197, "Kr–C": 2.02, "Molière": 2.055}, "formulas'_errors_in_%_of_r²SCAN's_distance": {"ZBL": 18.1, "Kr–C": 8.6, "Molière": 10.5}, "of_the_methods_but_Hartree–Fock": {"spread_in_%_of_r²SCAN's_distance": 4.7, "against_ZBL": "all stop the atoms closer together"}}, {"energy_eV": 10, "distance_Å": {"r²SCAN": 1.604, "LDA": 1.572, "PBE0": 1.612, "ωB97M-V": 1.616, "Hartree–Fock": 1.682, "MP2": 1.604, "CCSD(T)": 1.615, "ZBL": 1.761, "Kr–C": 1.678, "Molière": 1.733}, "formulas'_errors_in_%_of_r²SCAN's_distance": {"ZBL": 9.8, "Kr–C": 4.7, "Molière": 8.1}, "of_the_methods_but_Hartree–Fock": {"spread_in_%_of_r²SCAN's_distance": 2.7, "against_ZBL": "all stop the atoms closer together"}}, {"energy_eV": 30, "distance_Å": {"r²SCAN": 1.343, "LDA": 1.328, "PBE0": 1.345, "ωB97M-V": 1.348, "Hartree–Fock": 1.375, "MP2": 1.343, "CCSD(T)": 1.349, "ZBL": 1.413, "Kr–C": 1.378, "Molière": 1.447}, "formulas'_errors_in_%_of_r²SCAN's_distance": {"ZBL": 5.2, "Kr–C": 2.6, "Molière": 7.7}, "of_the_methods_but_Hartree–Fock": {"spread_in_%_of_r²SCAN's_distance": 1.6, "against_ZBL": "all stop the atoms closer together"}}, {"energy_eV": 100, "distance_Å": {"r²SCAN": 1.051, "LDA": 1.045, "PBE0": 1.052, "ωB97M-V": 1.053, "Hartree–Fock": 1.061, "MP2": 1.051, "CCSD(T)": 1.053, "ZBL": 1.081, "Kr–C": 1.068, "Molière": 1.145}, "formulas'_errors_in_%_of_r²SCAN's_distance": {"ZBL": 2.8, "Kr–C": 1.6, "Molière": 8.9}, "of_the_methods_but_Hartree–Fock": {"spread_in_%_of_r²SCAN's_distance": 0.8, "against_ZBL": "all stop the atoms closer together"}}, {"energy_eV": 300, "distance_Å": {"r²SCAN": 0.813, "LDA": 0.81, "PBE0": 0.813, "ωB97M-V": 0.813, "Hartree–Fock": 0.816, "MP2": 0.813, "CCSD(T)": 0.814, "ZBL": 0.818, "Kr–C": 0.812, "Molière": 0.883}, "formulas'_errors_in_%_of_r²SCAN's_distance": {"ZBL": 0.7, "Kr–C": -0.1, "Molière": 8.6}, "of_the_methods_but_Hartree–Fock": {"spread_in_%_of_r²SCAN's_distance": 0.5, "against_ZBL": "all stop the atoms closer together"}}, {"energy_eV": 1000, "distance_Å": {"r²SCAN": 0.585, "LDA": 0.584, "PBE0": 0.585, "ωB97M-V": 0.586, "Hartree–Fock": 0.587, "MP2": 0.586, "CCSD(T)": 0.586, "ZBL": 0.575, "Kr–C": 0.572, "Molière": 0.619}, "formulas'_errors_in_%_of_r²SCAN's_distance": {"ZBL": -1.9, "Kr–C": -2.3, "Molière": 5.8}, "of_the_methods_but_Hartree–Fock": {"spread_in_%_of_r²SCAN's_distance": 0.4, "against_ZBL": "all stop the atoms farther apart"}}, {"energy_eV": 3000, "distance_Å": {"r²SCAN": 0.3979, "LDA": 0.3973, "PBE0": 0.3978, "ωB97M-V": 0.398, "Hartree–Fock": 0.3984, "MP2": 0.3981, "CCSD(T)": 0.3982, "ZBL": 0.3946, "Kr–C": 0.3936, "Molière": 0.412}, "formulas'_errors_in_%_of_r²SCAN's_distance": {"ZBL": -0.8, "Kr–C": -1.1, "Molière": 3.5}, "of_the_methods_but_Hartree–Fock": {"spread_in_%_of_r²SCAN's_distance": 0.2, "against_ZBL": "all stop the atoms farther apart"}}]}, "momentum_transfer_cross_section": {"about": "The classical scattering integral of 1 − cos θ over the impact area, at that energy in the centre-of-mass frame, by our own quadrature. A calculated curve counts only where it's positive, so the pair's attraction is left out. The nuclear stopping is the energy that the moving atom loses to one at rest, integrated over the impact area, and so is that area times half its loss in a head-on collision. It's for the elements' mean masses, and leaves out electronic stopping.", "values": [{"energy_eV": 100, "area_Å²": {"r²SCAN": 4.07, "LDA": 4.02, "PBE0": 4.08, "ωB97M-V": 4.09, "MP2": 4.07, "CCSD(T)": 4.1, "ZBL": 4.32, "Kr–C": 4.2, "Molière": 4.76}, "formulas'_errors_in_%_of_r²SCAN's_area": {"ZBL": 6.1, "Kr–C": 3.2, "Molière": 16.8}, "nuclear_stopping": {"K on Ag": {"energy_in_the_laboratory_eV": 136, "eV_Å²": {"r²SCAN": 217.0, "ZBL": 230.0}}, "Ag on K": {"energy_in_the_laboratory_eV": 376, "eV_Å²": {"r²SCAN": 598.0, "ZBL": 635.0}}}}, {"energy_eV": 300, "area_Å²": {"r²SCAN": 2.48, "LDA": 2.46, "PBE0": 2.48, "ωB97M-V": 2.48, "MP2": 2.48, "CCSD(T)": 2.48, "ZBL": 2.55, "Kr–C": 2.51, "Molière": 2.94}, "formulas'_errors_in_%_of_r²SCAN's_area": {"ZBL": 3.0, "Kr–C": 1.4, "Molière": 18.8}, "nuclear_stopping": {"K on Ag": {"energy_in_the_laboratory_eV": 409, "eV_Å²": {"r²SCAN": 395.0, "ZBL": 407.0}}, "Ag on K": {"energy_in_the_laboratory_eV": 1128, "eV_Å²": {"r²SCAN": 1090.0, "ZBL": 1120.0}}}}, {"energy_eV": 1000, "area_Å²": {"r²SCAN": 1.35, "LDA": 1.34, "PBE0": 1.35, "ωB97M-V": 1.35, "MP2": 1.35, "CCSD(T)": 1.35, "ZBL": 1.31, "Kr–C": 1.3, "Molière": 1.54}, "formulas'_errors_in_%_of_r²SCAN's_area": {"ZBL": -2.6, "Kr–C": -3.5, "Molière": 14.3}, "nuclear_stopping": {"K on Ag": {"energy_in_the_laboratory_eV": 1362, "eV_Å²": {"r²SCAN": 716.0, "ZBL": 698.0}}, "Ag on K": {"energy_in_the_laboratory_eV": 3759, "eV_Å²": {"r²SCAN": 1980.0, "ZBL": 1930.0}}}}, {"energy_eV": 3000, "area_Å²": {"r²SCAN": 0.666, "LDA": 0.664, "PBE0": 0.666, "ωB97M-V": 0.666, "MP2": 0.667, "CCSD(T)": 0.667, "ZBL": 0.649, "Kr–C": 0.645, "Molière": 0.735}, "formulas'_errors_in_%_of_r²SCAN's_area": {"ZBL": -2.6, "Kr–C": -3.2, "Molière": 10.3}, "nuclear_stopping": {"K on Ag": {"energy_in_the_laboratory_eV": 4087, "eV_Å²": {"r²SCAN": 1060.0, "ZBL": 1040.0}}, "Ag on K": {"energy_in_the_laboratory_eV": 11277, "eV_Å²": {"r²SCAN": 2930.0, "ZBL": 2860.0}}}}]}, "electronic_states": {"about": "In r²SCAN. The screening is the energy as a share of the bare nuclei's repulsion. The spin is the excess of electrons with one spin over those with the other, or 2S. Where S² is well over S(S + 1), the determinant mixes several spin states, and its spin needn't be the true ground state's. Other methods' spins are given where their lowest configuration's differs. A dipole is positive if the second atom's end is. The next configuration's energy is over the lowest's, and is given only where one that was run lies within 1 eV. It has to differ in its numbers of σ, π, δ or φ electrons, or of doubly filled orbitals.", "values": [{"distance_Å": 0.25, "screening": 0.182, "electrons": "26 σ, 28 π, 12 δ", "spin": 0, "S²": 0.0, "highest_filled_level_eV": -8.02, "dipole_D": 0.18, "starts_tried": 6}, {"distance_Å": 0.3, "screening": 0.145, "electrons": "26 σ, 28 π, 12 δ", "spin": 0, "S²": 0.0, "highest_filled_level_eV": -7.5, "dipole_D": -1.02, "starts_tried": 9}, {"distance_Å": 0.35, "screening": 0.115, "electrons": "27 σ, 28 π, 11 δ", "spin": 2, "S²": 2.01, "highest_filled_level_eV": -5.77, "dipole_D": -1.91, "starts_tried": 19}, {"distance_Å": 0.4, "screening": 0.092, "electrons": "28 σ, 28 π, 10 δ", "spin": 0, "S²": 1.01, "highest_filled_level_eV": -4.78, "dipole_D": -3.97, "spin_in_other_methods": {"LDA": 2, "PBE0": 2, "ωB97M-V": 2, "Hartree–Fock": 2, "MP2": 2, "CCSD(T)": 2}, "starts_tried": 19}, {"distance_Å": 0.45, "screening": 0.0748, "electrons": "28 σ, 28 π, 10 δ", "spin": 0, "S²": 1.0, "highest_filled_level_eV": -1.81, "dipole_D": -4.24, "spin_in_other_methods": {"LDA": 2, "PBE0": 2, "ωB97M-V": 2, "Hartree–Fock": 2, "MP2": 2, "CCSD(T)": 2}, "starts_tried": 18}, {"distance_Å": 0.5, "screening": 0.0616, "electrons": "28 σ, 29 π, 9 δ", "spin": 2, "S²": 2.01, "highest_filled_level_eV": -2.28, "dipole_D": -3.25, "starts_tried": 21}, {"distance_Å": 0.6, "screening": 0.0432, "electrons": "29 σ, 29 π, 8 δ", "spin": 2, "S²": 2.0, "highest_filled_level_eV": -2.82, "dipole_D": -3.87, "next_configuration_eV": 0.18, "starts_tried": 19}, {"distance_Å": 0.7, "screening": 0.0296, "electrons": "30 σ, 28 π, 8 δ", "spin": 0, "S²": 0.0, "highest_filled_level_eV": -3.62, "dipole_D": 0.2, "starts_tried": 11}, {"distance_Å": 0.8, "screening": 0.0199, "electrons": "30 σ, 28 π, 8 δ", "spin": 0, "S²": 0.0, "highest_filled_level_eV": -3.74, "dipole_D": 0.09, "starts_tried": 9}, {"distance_Å": 0.9, "screening": 0.0137, "electrons": "30 σ, 28 π, 8 δ", "spin": 0, "S²": 0.0, "highest_filled_level_eV": -3.87, "dipole_D": -1.1, "starts_tried": 8}, {"distance_Å": 1.0, "screening": 0.00969, "electrons": "30 σ, 28 π, 8 δ", "spin": 0, "S²": 0.0, "highest_filled_level_eV": -3.83, "dipole_D": -2.33, "starts_tried": 8}, {"distance_Å": 1.1, "screening": 0.00697, "electrons": "30 σ, 28 π, 8 δ", "spin": 0, "S²": 0.0, "highest_filled_level_eV": -3.69, "dipole_D": -3.44, "starts_tried": 8}, {"distance_Å": 1.2, "screening": 0.00504, "electrons": "30 σ, 28 π, 8 δ", "spin": 0, "S²": 0.0, "highest_filled_level_eV": -3.55, "dipole_D": -4.37, "starts_tried": 8}, {"distance_Å": 1.3, "screening": 0.00362, "electrons": "30 σ, 28 π, 8 δ", "spin": 0, "S²": 0.0, "highest_filled_level_eV": -3.46, "dipole_D": -5.05, "starts_tried": 8}, {"distance_Å": 1.4, "screening": 0.00258, "electrons": "30 σ, 28 π, 8 δ", "spin": 0, "S²": 0.0, "highest_filled_level_eV": -3.43, "dipole_D": -5.48, "starts_tried": 8}, {"distance_Å": 1.5, "screening": 0.00182, "electrons": "30 σ, 28 π, 8 δ", "spin": 0, "S²": 0.0, "highest_filled_level_eV": -3.43, "dipole_D": -5.72, "starts_tried": 8}, {"distance_Å": 1.6, "screening": 0.00126, "electrons": "30 σ, 28 π, 8 δ", "spin": 0, "S²": 0.0, "highest_filled_level_eV": -3.47, "dipole_D": -5.86, "starts_tried": 8}, {"distance_Å": 1.8, "screening": 0.000572, "electrons": "30 σ, 28 π, 8 δ", "spin": 0, "S²": 0.0, "highest_filled_level_eV": -3.57, "dipole_D": -6.06, "starts_tried": 8}, {"distance_Å": 2.0, "screening": 0.000191, "electrons": "30 σ, 28 π, 8 δ", "spin": 0, "S²": 0.0, "highest_filled_level_eV": -3.64, "dipole_D": -6.3, "starts_tried": 8}, {"distance_Å": 2.2, "screening": -3.6e-05, "electrons": "30 σ, 28 π, 8 δ", "spin": 0, "S²": 0.0, "highest_filled_level_eV": -3.65, "dipole_D": -6.61, "starts_tried": 8}, {"distance_Å": 2.4, "screening": -0.000181, "electrons": "30 σ, 28 π, 8 δ", "spin": 0, "S²": 0.0, "highest_filled_level_eV": -3.62, "dipole_D": -6.97, "starts_tried": 8}]}, "convergence_with_the_basis": [{"distance_Å": 0.4, "r²SCAN_eV": {"double_zeta": 2983.9, "triple_zeta": 2957.8, "quadruple_zeta": 2954.2}, "triple_over_quadruple_in_%": 0.1}, {"distance_Å": 0.8, "r²SCAN_eV": {"double_zeta": 326.8, "triple_zeta": 320.2, "quadruple_zeta": 319.4}, "triple_over_quadruple_in_%": 0.2}, {"distance_Å": 1.4, "r²SCAN_eV": {"double_zeta": 24.51, "triple_zeta": 23.68, "quadruple_zeta": 23.55}, "triple_over_quadruple_in_%": 0.5}, {"distance_Å": 1.8, "r²SCAN_eV": {"double_zeta": 4.24, "triple_zeta": 4.084, "quadruple_zeta": 4.055}, "triple_over_quadruple_in_%": 0.7}], "against_VASP": {"about": "How close VASP's PAW files can come. These are other runs than those above: r²SCAN without spin and with Fermi smearing of 0.3 eV, for the pair and its atoms, so that both codes treat spin and occupations alike. The values are free energies. VASP had its PBE-made files, a cubic box of 11 Å and the stated cutoff. Its error is against PySCF with all electrons, and includes those of its frozen cores, its overlapping spheres, its cutoff and its box, and that of PySCF's basis. The box's reached 3.5% in tests with Cs, at 3 eV. VASP's error is given as a percentage only where the all-electron repulsion is over 3 eV. A null is a run that didn't converge or finish, as VASP's may not where its spheres overlap far.", "values": [{"distance_Å": 0.9, "all_electrons_eV": 196.1, "VASP_eV": {"K_pv and Ag at 400 eV": 153.9, "K_sv and Ag_pv at 400 eV": 249.6, "K_sv_GW and Ag_sv_GW at 900 eV": 262.1}, "error_in_%": {"K_pv and Ag at 400 eV": -21.5, "K_sv and Ag_pv at 400 eV": 27.3, "K_sv_GW and Ag_sv_GW at 900 eV": 33.6}}, {"distance_Å": 1.0, "all_electrons_eV": 124.8, "VASP_eV": {"K_pv and Ag at 400 eV": 101.1, "K_sv and Ag_pv at 400 eV": 165.2, "K_sv_GW and Ag_sv_GW at 900 eV": 166.6}, "error_in_%": {"K_pv and Ag at 400 eV": -19.0, "K_sv and Ag_pv at 400 eV": 32.4, "K_sv_GW and Ag_sv_GW at 900 eV": 33.5}}, {"distance_Å": 1.1, "all_electrons_eV": 81.64, "VASP_eV": {"K_pv and Ag at 400 eV": 67.71, "K_sv and Ag_pv at 400 eV": 109.8, "K_sv_GW and Ag_sv_GW at 900 eV": 104.0}, "error_in_%": {"K_pv and Ag at 400 eV": -17.1, "K_sv and Ag_pv at 400 eV": 34.5, "K_sv_GW and Ag_sv_GW at 900 eV": 27.4}}, {"distance_Å": 1.2, "all_electrons_eV": 54.11, "VASP_eV": {"K_pv and Ag at 400 eV": 46.9, "K_sv and Ag_pv at 400 eV": 72.25, "K_sv_GW and Ag_sv_GW at 900 eV": 64.32}, "error_in_%": {"K_pv and Ag at 400 eV": -13.3, "K_sv and Ag_pv at 400 eV": 33.5, "K_sv_GW and Ag_sv_GW at 900 eV": 18.9}}, {"distance_Å": 1.3, "all_electrons_eV": 35.95, "VASP_eV": {"K_pv and Ag at 400 eV": 33.44, "K_sv and Ag_pv at 400 eV": 46.82, "K_sv_GW and Ag_sv_GW at 900 eV": 40.06}, "error_in_%": {"K_pv and Ag at 400 eV": -7.0, "K_sv and Ag_pv at 400 eV": 30.2, "K_sv_GW and Ag_sv_GW at 900 eV": 11.4}}, {"distance_Å": 1.4, "all_electrons_eV": 23.82, "VASP_eV": {"K_pv and Ag at 400 eV": 24.01, "K_sv and Ag_pv at 400 eV": 29.98, "K_sv_GW and Ag_sv_GW at 900 eV": 25.35}, "error_in_%": {"K_pv and Ag at 400 eV": 0.8, "K_sv and Ag_pv at 400 eV": 25.9, "K_sv_GW and Ag_sv_GW at 900 eV": 6.4}}, {"distance_Å": 1.5, "all_electrons_eV": 15.72, "VASP_eV": {"K_pv and Ag at 400 eV": 17.08, "K_sv and Ag_pv at 400 eV": 19.08, "K_sv_GW and Ag_sv_GW at 900 eV": 16.23}, "error_in_%": {"K_pv and Ag at 400 eV": 8.7, "K_sv and Ag_pv at 400 eV": 21.4, "K_sv_GW and Ag_sv_GW at 900 eV": 3.3}}, {"distance_Å": 1.6, "all_electrons_eV": 10.31, "VASP_eV": {"K_pv and Ag at 400 eV": 11.94, "K_sv and Ag_pv at 400 eV": 12.13, "K_sv_GW and Ag_sv_GW at 900 eV": 10.44}, "error_in_%": {"K_pv and Ag at 400 eV": 15.8, "K_sv and Ag_pv at 400 eV": 17.7, "K_sv_GW and Ag_sv_GW at 900 eV": 1.3}}, {"distance_Å": 1.8, "all_electrons_eV": 4.246, "VASP_eV": {"K_pv and Ag at 400 eV": 5.431, "K_sv and Ag_pv at 400 eV": 4.831, "K_sv_GW and Ag_sv_GW at 900 eV": 4.247}, "error_in_%": {"K_pv and Ag at 400 eV": 27.9, "K_sv and Ag_pv at 400 eV": 13.8, "K_sv_GW and Ag_sv_GW at 900 eV": 0.0}}, {"distance_Å": 2.0, "all_electrons_eV": 1.397, "VASP_eV": {"K_pv and Ag at 400 eV": 2.038, "K_sv and Ag_pv at 400 eV": 1.619, "K_sv_GW and Ag_sv_GW at 900 eV": 1.414}}, {"distance_Å": 2.2, "all_electrons_eV": -0.042, "VASP_eV": {"K_pv and Ag at 400 eV": 0.274, "K_sv and Ag_pv at 400 eV": 0.059, "K_sv_GW and Ag_sv_GW at 900 eV": -0.015}}]}, "run_times": ["a free atom's levels in PySCF, in r²SCAN and then Hartree–Fock, to choose its frozen core, 2 runs (1 atoms): 3 to 4 s each on 16 vCPUs (AMD EPYC).", "all-electron runs of a free atom in PySCF: a search of its configurations in r²SCAN, and then LDA, PBE0, ωB97M-V, Hartree–Fock, MP2 and CCSD(T), 2 runs (1 atoms): 12 to 135 s each on 16 vCPUs (AMD EPYC).", "all-electron runs of the pair at each distance in PySCF: a search of its configurations in r²SCAN, and then LDA, PBE0, ωB97M-V, Hartree–Fock, MP2 and CCSD(T) (2 atoms): 2,266 s on 32 vCPUs (Intel Xeon).", "a search of the pair's configurations, in all-electron Hartree–Fock in PySCF (2 atoms): 492 s on 16 vCPUs (AMD EPYC).", "all-electron runs of a free atom in PySCF, from each high-spin filling of its s and d orbitals: r²SCAN, LDA, PBE0, ωB97M-V, Hartree–Fock, MP2 and CCSD(T) (1 atoms): 34 s on 16 vCPUs (AMD EPYC).", "all-electron r²SCAN single points without spin in PySCF, of the pair and its atoms (2 atoms): 91 s on 16 vCPUs (AMD EPYC)."]}